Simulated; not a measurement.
{"material": "amorphous Al₀.₅B₀.₅O₀.₉₁N₀.₃₉ on GaN", "family": "amorphous insulators on GaN and silicon carbide", "design": {"channel": "GaN", "host": "Al", "guest": "B", "share": 0.5, "nitrogen": 0.3}, "what": "one cell of amorphous Al₀.₅B₀.₅O₀.₉₁N₀.₃₉", "formula": "Al29B29N22O54", "method": "Quenched from the melt with the learned potential PET-MAD, which also gave the vibrations, and relaxed with its cell in r²SCAN (our DFT code). The gap with vibrations is from one snapshot, so its difference from the gap at rest is noisy. A gap is at Γ. It passes over one filled level for every 20 anions, and up to as many empty ones that are spread over fewer than ten atoms. The optical permittivity is from r²SCAN in VASP.", "check_against_measurements": {"summary": "Barriers for holes were compared with 18 photoemission values from three groups, mostly of simple oxides on GaN. A change of insulator within one group's values was 0.63 eV off, against 1.03 eV for predicting no change, but among the metal oxides alone it was hardly better than predicting no change. Barriers for electrons failed the same check (1.6 eV off, no better than no change), and oxynitrides, the interface's own dipole and the other properties are unchecked.", "properties": {"barrier for holes": {"bar": "missed, with an error in a change of 0.63 eV, where 0.5 was allowed and predicting no change gives 1.03", "least_change_taken_as_resolved": "0.65 eV"}}, "failed": {"barrier for electrons": "an error in a change of 1.63 eV, against a bar of 0.50 and 1.60 for predicting no change"}}, "known_limit": "Against 12 measured cases on GaN and SiC, ten of this method's conduction edges were within about 0.8 eV, as often high as low. MgO's was about 3 eV too low, and that of an oxide of Al and Ti 1.5 eV too high. So a change in the barrier for electrons between insulators was no better than predicting none.", "caveats": ["By our own rule, a cell is partly crystallised if its cations' strongest Bragg peak is over half a perfect crystal's. Glassy ones have 0.15 to 0.4 of it, and some lie between.", "The hybrid's gaps of these glasses can miss those of real films by about 2 eV either way. Silica's is 9.9 eV against a measured 8.9 (Afanas'ev and Stesmans, 2000), and MgO's barriers on GaN are 2.3 eV for holes and 0.1 for electrons, against a measured 1.2 and 2.8 (Supardan and colleagues, 2019)."], "quench_ps": 14.7, "partly_crystallised": false, "density_g_cm3": 2.356, "optical_permittivity_zz": 2.686, "gap_ev": {"r2scan": 4.335, "hse06": 5.286, "dielectric_dependent_pbe0": 7.116, "dielectric_dependent_pbe0_with_vibrations": 6.917}, "cations": {"Al": {"anions_around": 4.241, "median_bond_angstrom": 1.83}, "B": {"anions_around": 2.966, "median_bond_angstrom": 1.415}}, "largest_force_left_ev_angstrom": 0.032, "structure_from_learned_potential": {"lattice_angstrom": [[11.69, 0.0, 0.0], [0.0, 11.69, 0.0], [0.0, 0.0, 11.69]], "sites_fractional": [["B", 0.1094, 0.2689, 0.9584], ["Al", 0.8387, 0.1933, 0.5182], ["N", 0.4139, 0.5268, 0.61], ["O", 0.9277, 0.2227, 0.2199], ["O", 0.2699, 0.9236, 0.9019], ["O", 0.0381, 0.4058, 0.4555], ["B", 0.9629, 0.3888, 0.9151], ["B", 0.5394, 0.1104, 0.8515], ["Al", 0.9714, 0.3389, 0.3179], ["O", 0.7611, 0.6998, 0.2564], ["O", 0.5001, 0.1617, 0.1127], ["Al", 0.0964, 0.2989, 0.5631], ["O", 0.1196, 0.2825, 0.2579], ["B", 0.2375, 0.2762, 0.2608], ["O", 0.7599, 0.8719, 0.9006], ["O", 0.9507, 0.7671, 0.7626], ["Al", 0.6461, 0.5146, 0.8611], ["N", 0.8323, 0.3141, 0.4127], ["Al", 0.8517, 0.7226, 0.1146], ["N", 0.3319, 0.4917, 0.053], ["O", 0.5788, 0.4065, 0.5628], ["O", 0.4247, 0.0727, 0.88], ["N", 0.0474, 0.302, 0.8544], ["Al", 0.382, 0.9697, 0.9945], ["O", 0.441, 0.6582, 0.041], ["O", 0.5366, 0.0065, 0.2887], ["N", 0.7031, 0.7243, 0.4542], ["B", 0.8245, 0.1582, 0.1879], ["Al", 0.4709, 0.3389, 0.897], ["O", 0.3794, 0.2928, 0.0228], ["O", 0.117, 0.5952, 0.3743], ["B", 0.0608, 0.7144, 0.0666], ["Al", 0.9407, 0.9882, 0.6099], ["O", 0.184, 0.3543, 0.9963], ["N", 0.166, 0.4129, 0.6397], ["Al", 0.2922, 0.6337, 0.1073], ["B", 0.1683, 0.6477, 0.7199], ["Al", 0.6056, 0.0864, 0.1862], ["B", 0.4001, 0.2158, 0.1147], ["N", 0.5244, 0.4787, 0.9478], ["O", 0.7764, 0.5999, 0.8428], ["O", 0.7124, 0.3824, 0.8314], ["B", 0.6194, 0.1101, 0.5722], ["Al", 0.9035, 0.6109, 0.9219], ["O", 0.7103, 0.1918, 0.2304], ["B", 0.6938, 0.2717, 0.8454], ["Al", 0.644, 0.8499, 0.987], ["Al", 0.1067, 0.443, 0.7875], ["O", 0.9588, 0.4625, 0.2321], ["B", 0.5341, 0.4947, 0.629], ["N", 0.8059, 0.1952, 0.8513], ["B", 0.2546, 0.0766, 0.1763], ["B", 0.3948, 0.5644, 0.4967], ["Al", 0.7047, 0.3242, 0.3132], ["O", 0.8237, 0.9644, 0.6995], ["Al", 0.7659, 0.5898, 0.6892], ["N", 0.7171, 0.1503, 0.6126], ["O", 0.2841, 0.6317, 0.2563], ["O", 0.5726, 0.7279, 0.8814], ["O", 0.5262, 0.0692, 0.5373], ["O", 0.3228, 0.0009, 0.1229], ["O", 0.3958, 0.9232, 0.674], ["O", 0.4713, 0.6055, 0.4233], ["B", 0.5225, 0.3435, 0.4803], ["N", 0.9004, 0.0487, 0.468], ["B", 0.8733, 0.0327, 0.3578], ["B", 0.3133, 0.2935, 0.4443], ["Al", 0.1357, 0.5248, 0.5207], ["Al", 0.3274, 0.9953, 0.779], ["N", 0.7305, 0.7447, 0.6762], ["O", 0.2944, 0.0136, 0.4814], ["B", 0.7962, 0.9538, 0.1602], ["Al", 0.9459, 0.2233, 0.7628], ["O", 0.821, 0.1505, 0.0631], ["O", 0.2803, 0.5556, 0.4537], ["O", 0.4087, 0.3083, 0.5061], ["O", 0.5741, 0.3089, 0.3851], ["N", 0.069, 0.9122, 0.6619], ["B", 0.2514, 0.1107, 0.4897], ["B", 0.2335, 0.5997, 0.3499], ["O", 0.4879, 0.8631, 0.9973], ["N", 0.6055, 0.5555, 0.7078], ["O", 0.8617, 0.5189, 0.6083], ["O", 0.2072, 0.0696, 0.7324], ["B", 0.2923, 0.383, 0.0264], ["Al", 0.3119, 0.4528, 0.7009], ["Al", 0.0621, 0.1677, 0.1674], ["B", 0.5228, 0.8957, 0.3116], ["O", 0.0828, 0.1777, 0.0213], ["O", 0.6076, 0.0281, 0.807], ["O", 0.4626, 0.867, 0.4161], ["O", 0.3621, 0.3588, 0.7991], ["B", 0.4632, 0.7402, 0.9402], ["O", 0.0086, 0.6922, 0.1749], ["O", 0.0078, 0.0927, 0.7111], ["Al", 0.9921, 0.5991, 0.2901], ["O", 0.2965, 0.3425, 0.3399], ["B", 0.6607, 0.7496, 0.2046], ["N", 0.8408, 0.0369, 0.2474], ["O", 0.97, 0.7318, 0.9892], ["B", 0.8412, 0.2285, 0.9795], ["B", 0.0504, 0.8138, 0.7305], ["O", 0.864, 0.8688, 0.1367], ["N", 0.3002, 0.196, 0.1901], ["N", 0.8854, 0.343, 0.9999], ["O", 0.1461, 0.0544, 0.2127], ["B", 0.6767, 0.7518, 0.5674], ["N", 0.9923, 0.4983, 0.8739], ["Al", 0.8142, 0.831, 0.7728], ["O", 0.8411, 0.5788, 0.0588], ["B", 0.4417, 0.5361, 0.0113], ["Al", 0.8921, 0.4033, 0.5307], ["N", 0.5689, 0.7916, 0.2674], ["N", 0.1784, 0.7162, 0.0384], ["Al", 0.2359, 0.7753, 0.906], ["B", 0.1065, 0.0225, 0.7096], ["O", 0.1274, 0.6426, 0.6139], ["N", 0.9448, 0.2734, 0.6127], ["O", 0.5546, 0.7666, 0.5846], ["O", 0.6851, 0.746, 0.0896], ["O", 0.728, 0.4201, 0.2069], ["O", 0.6873, 0.9748, 0.1116], ["O", 0.8933, 0.6432, 0.3918], ["O", 0.1503, 0.7524, 0.7781], ["N", 0.5786, 0.226, 0.8647], ["Al", 0.5754, 0.7126, 0.7298], ["Al", 0.8436, 0.4435, 0.122], ["O", 0.2184, 0.5609, 0.7837], ["Al", 0.7406, 0.0752, 0.7605], ["Al", 0.4267, 0.9527, 0.5353], ["Al", 0.5465, 0.7315, 0.4167], ["N", 0.2162, 0.2189, 0.4905], ["B", 0.7889, 0.6895, 0.3757], ["O", 0.372, 0.7313, 0.8656]]}, "structure_after_r2scan": {"lattice_angstrom": [[11.394, -0.125, 0.289], [-0.125, 12.253, -0.274], [0.289, -0.274, 11.466]], "sites_fractional": [["B", 0.1142, 0.2696, 0.9542], ["Al", 0.8394, 0.1894, 0.5163], ["N", 0.4172, 0.5338, 0.5994], ["O", 0.925, 0.2278, 0.2143], ["O", 0.2784, 0.9038, 0.9101], ["O", 0.0342, 0.4014, 0.4552], ["B", 0.9621, 0.3839, 0.9189], ["B", 0.5359, 0.1078, 0.8611], ["Al", 0.9667, 0.3417, 0.3152], ["O", 0.7541, 0.6989, 0.2593], ["O", 0.5063, 0.1586, 0.107], ["Al", 0.0898, 0.3033, 0.5601], ["O", 0.1201, 0.2896, 0.2534], ["B", 0.2391, 0.2778, 0.2603], ["O", 0.7725, 0.8842, 0.9021], ["O", 0.961, 0.777, 0.7516], ["Al", 0.6536, 0.5005, 0.8449], ["N", 0.827, 0.306, 0.4164], ["Al", 0.8519, 0.7187, 0.1208], ["N", 0.3344, 0.4893, 0.056], ["O", 0.5792, 0.4093, 0.5614], ["O", 0.4207, 0.0662, 0.8991], ["N", 0.0523, 0.303, 0.8521], ["Al", 0.3843, 0.957, 0.0067], ["O", 0.4399, 0.6537, 0.0325], ["O", 0.527, 0.0053, 0.2875], ["N", 0.7017, 0.746, 0.4597], ["B", 0.8254, 0.1563, 0.1839], ["Al", 0.4735, 0.3407, 0.8891], ["O", 0.3888, 0.2968, 0.0261], ["O", 0.1117, 0.5823, 0.3705], ["B", 0.0633, 0.7026, 0.0579], ["Al", 0.9539, 0.9917, 0.5992], ["O", 0.1889, 0.3507, 0.0], ["N", 0.1677, 0.4139, 0.634], ["Al", 0.2895, 0.629, 0.1018], ["B", 0.1635, 0.6454, 0.7123], ["Al", 0.603, 0.0806, 0.1841], ["B", 0.407, 0.2153, 0.1108], ["N", 0.5342, 0.4742, 0.9464], ["O", 0.7831, 0.5869, 0.8367], ["O", 0.7073, 0.3692, 0.8055], ["B", 0.6107, 0.1141, 0.5776], ["Al", 0.898, 0.5953, 0.9293], ["O", 0.7086, 0.1792, 0.238], ["B", 0.6903, 0.265, 0.8327], ["Al", 0.6552, 0.8489, 0.9924], ["Al", 0.111, 0.4431, 0.7891], ["O", 0.9489, 0.4614, 0.2357], ["B", 0.5365, 0.5022, 0.6228], ["N", 0.8033, 0.1942, 0.8471], ["B", 0.2533, 0.082, 0.1812], ["B", 0.3967, 0.5732, 0.4889], ["Al", 0.6988, 0.3096, 0.3185], ["O", 0.8305, 0.9642, 0.6914], ["Al", 0.7688, 0.6024, 0.6835], ["N", 0.7161, 0.1396, 0.6141], ["O", 0.2814, 0.639, 0.2536], ["O", 0.5946, 0.729, 0.8939], ["O", 0.5093, 0.0874, 0.5455], ["O", 0.3213, 0.0007, 0.1363], ["O", 0.3819, 0.9359, 0.6761], ["O", 0.4714, 0.6243, 0.4171], ["B", 0.5154, 0.3417, 0.488], ["N", 0.9155, 0.0544, 0.4587], ["B", 0.8915, 0.0391, 0.3457], ["B", 0.3084, 0.2949, 0.448], ["Al", 0.1293, 0.517, 0.5163], ["Al", 0.3206, 0.9948, 0.7983], ["N", 0.7302, 0.7461, 0.6839], ["O", 0.2814, 0.0223, 0.4776], ["B", 0.8056, 0.9502, 0.162], ["Al", 0.949, 0.2228, 0.7604], ["O", 0.816, 0.1513, 0.0574], ["O", 0.2794, 0.557, 0.4478], ["O", 0.3963, 0.3175, 0.5201], ["O", 0.5632, 0.2924, 0.3926], ["N", 0.0797, 0.9227, 0.6641], ["B", 0.2406, 0.116, 0.4823], ["B", 0.2312, 0.5983, 0.3469], ["O", 0.4897, 0.8541, 0.0079], ["N", 0.6047, 0.5601, 0.7062], ["O", 0.8581, 0.5208, 0.5971], ["O", 0.1986, 0.0703, 0.7756], ["B", 0.298, 0.3814, 0.032], ["Al", 0.3167, 0.4534, 0.689], ["Al", 0.0632, 0.1743, 0.1616], ["B", 0.5194, 0.9006, 0.3165], ["O", 0.0858, 0.1802, 0.0125], ["O", 0.6086, 0.0269, 0.8211], ["O", 0.4617, 0.8788, 0.4295], ["O", 0.3658, 0.3728, 0.7936], ["B", 0.4793, 0.7373, 0.9455], ["O", 0.0117, 0.6826, 0.1714], ["O", 0.0182, 0.1021, 0.693], ["Al", 0.9871, 0.5962, 0.2883], ["O", 0.2999, 0.3402, 0.3431], ["B", 0.6588, 0.7526, 0.2085], ["N", 0.8563, 0.0423, 0.2347], ["O", 0.9668, 0.7179, 0.9867], ["B", 0.8331, 0.2285, 0.9775], ["B", 0.0645, 0.8214, 0.7217], ["O", 0.8679, 0.861, 0.1514], ["N", 0.3029, 0.1964, 0.1884], ["N", 0.8746, 0.3407, 0.9999], ["O", 0.1378, 0.0683, 0.216], ["B", 0.6725, 0.7584, 0.5793], ["N", 0.9951, 0.4897, 0.8864], ["Al", 0.8224, 0.838, 0.768], ["O", 0.8317, 0.5721, 0.0695], ["B", 0.4472, 0.5325, 0.009], ["Al", 0.8803, 0.3956, 0.5383], ["N", 0.5673, 0.8005, 0.2736], ["N", 0.1839, 0.7039, 0.0228], ["Al", 0.2531, 0.7611, 0.8894], ["B", 0.1088, 0.0285, 0.7185], ["O", 0.1108, 0.6305, 0.6124], ["N", 0.9372, 0.276, 0.6152], ["O", 0.5473, 0.765, 0.6009], ["O", 0.6898, 0.748, 0.0912], ["O", 0.7161, 0.4036, 0.2155], ["O", 0.6947, 0.969, 0.1146], ["O", 0.8911, 0.6576, 0.3914], ["O", 0.1648, 0.7553, 0.7603], ["N", 0.5712, 0.2214, 0.8568], ["Al", 0.5573, 0.7074, 0.7438], ["Al", 0.8315, 0.4412, 0.1268], ["O", 0.2163, 0.5682, 0.7772], ["Al", 0.7427, 0.0686, 0.7601], ["Al", 0.4114, 0.9718, 0.5386], ["Al", 0.5426, 0.7494, 0.4286], ["N", 0.2083, 0.2195, 0.4854], ["B", 0.7857, 0.7012, 0.3786], ["O", 0.4032, 0.7272, 0.8458]]}, "run_times": ["r²SCAN and HSE06 on the channel's crystal in our DFT code (4 atoms): 11 s on 16 vCPUs (Intel Xeon).", "melt, quench and vibrations of the glass with PET-MAD, 6 runs (134 atoms): 3,518 to 6,356 s each on 4 vCPUs (AMD EPYC).", "r²SCAN relaxation of the glass in our DFT code, 6 runs (134 atoms): 129 to 418 s each on 16 vCPUs (AMD EPYC, Intel Xeon).", "levels of the glass in our DFT code, once with HSE06 and twice with dielectric-dependent PBE0, 6 runs (134 atoms): 173 to 423 s each on 16 vCPUs (AMD EPYC, Intel Xeon).", "melt and quench of the insulator on the channel with PET-MAD, 10 runs (319 atoms): 717 to 1,908 s each on 16 vCPUs (AMD EPYC, Intel Xeon).", "r²SCAN relaxation of the stack in our DFT code, 10 runs (409 atoms): 470 to 1,843 s each on 16 vCPUs (AMD EPYC, Intel Xeon)."]}